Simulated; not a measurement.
{"formula": "Y4As3Se", "space_group": "I4/mmm", "property": "relaxed structure and formation energy", "method": {"name": "r²SCAN", "program": "dft", "known_error": "On compounds other than oxides and halides in our tests, it missed measured formation enthalpies by 0.06 eV per atom and volumes by 1.6% on average. Its competing phases and elements may have used any of our builds. Put on one zero, their energies agreed within 0.13 meV per atom in nine of ten, but about one magnetic run in fifty ended in another state."}, "notes": ["A learned potential took the relaxation's first steps, and DFT finished it. No distortion of lower symmetry was looked for, except any that an order of spins or orbitals brings, so the crystal may be unstable against one.", "The hull is built from a list of measured and predicted phases of these elements, in the same method. Most of those were relaxed by a learned potential and then loosely by DFT, which in a few left the potential's cell as it was.", "In our tests the cohesive energies of 22 transition metals missed by 0.4 eV per atom on average, and a compound carries its elements' errors in proportion.", "The states at the Fermi level are averaged over about 0.1 eV.", "A label such as Y1 counts that element's sites, in the structure's order.", "The formation energy is relative to hcp Y (ferromagnetic in r²SCAN, unlike the real metal; the moments lower that metal by about 40 meV per Y atom), black As (not its usual form) and trigonal Se.", "Our list of phases has no other structure of this formula, so none was compared."], "structure": {"cell": {"a": 5.805, "c": 11.609}, "sites": [["Y", "4c", 0, 0.5, 0], ["Y", "4e", 0, 0, 0.2453], ["As", "2a", 0, 0, 0], ["As", "4d", 0, 0.5, 0.25], ["Se", "2b", 0, 0, 0.5]], "relaxed_in": "r²SCAN", "before_relaxation": {"source": "a calculated one from the Alexandria database", "space_group": "I4/mmm", "cell": {"a": 5.818, "c": 11.637}, "sites": [["Y", "4c", 0, 0.5, 0], ["Y", "4e", 0, 0, 0.2456], ["As", "2a", 0, 0, 0], ["As", "4d", 0, 0.5, 0.25], ["Se", "2b", 0, 0, 0.5]]}}, "values": {"formation_energy_eV_per_atom": -1.926, "energy_above_hull_meV_per_atom": 1, "cohesive_energy_eV_per_atom": 5.38, "band_gap_eV": 0.0, "states_at_fermi_level_per_eV_per_atom": 0.21, "unenhanced_sommerfeld_coefficient_mJ_per_K2_per_mol_of_atoms": 0.5, "density_g_per_cm3": 5.6, "volume_Å3_per_atom": 24.45, "magnetic_order": "none", "dimensions_of_bonding": 3, "is_polar": false, "nearest_neighbours_Å": {"Y–As": 2.85, "Y–Se": 2.9}, "neighbours": {"Y1": "4 As at 2.90 Å and 2 Se at 2.90 Å [YAs₄Se₂ octahedron]", "Y2": "5 As (1 at 2.85 and 4 at 2.90 Å) and 1 Se at 2.96 Å [YAs₅Se octahedron]", "As1": "6 Y (2 at 2.85 and 4 at 2.90 Å)", "As2": "6 Y at 2.90 Å", "Se": "6 Y (4 at 2.90 and 2 at 2.96 Å)"}, "lowest_mixture_of_other_formulas": [{"formula": "Y6As5Se", "space_group": "C2/m", "share_of_atoms": 0.5, "formation_energy_eV_per_atom": -1.903, "structure_is_from": "Alexandria"}, {"formula": "Y3As2Se", "space_group": "Immm", "share_of_atoms": 0.5, "formation_energy_eV_per_atom": -1.952, "structure_is_from": "OQMD"}], "energy_above_that_mixture_meV_per_atom": 1}, "notes_on_the_results": {"notes": ["Through its 4 As and 2 Se, Y1 shares edges with 12 Y, and corners with 6 Y (Y–As/Se–Y 180°). Through its 5 As and 1 Se, Y2 shares edges with 12 Y, and corners with 6 Y (Y–As/Se–Y 178 to 180°).", "The relaxed crystal is itself among the listed phases, one from Alexandria.", "No lower state came from starting with parallel spins."]}, "run_times": {"relaxation_and_ground_state": ["The learned potential PET-MAD, first guess at the structure, which DFT may not use (8 atoms): 9 s on 4 vCPUs (Intel Xeon).", "r²SCAN single point, 5 runs (8 atoms): from 6 s (75 k-points, spin-polarised) to 16 s (200 k-points, light settings) on 4 vCPUs, summing to 55 s.", "r²SCAN relaxation (8 atoms, 200 k-points, 3 steps): 11 s on 4 vCPUs (Intel Xeon 6975P-C).", "r²SCAN single point with band energies (8 atoms, 245 k-points, bands at 105 k-points): 15 s on 4 vCPUs (Intel Xeon 6975P-C).", "Together these used 6.0 vCPU-minutes."]}}